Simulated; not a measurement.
{"formula": "RbCuZrSe3", "space_group": "Cmcm", "property": "relaxed structure and ground state", "method": {"name": "revPBE", "program": "dft", "in_general": "The crystal is relaxed with density functional theory in a plane-wave PAW code, using revPBE, a GGA functional, with spin. DFT starts from a learned potential's guess (PET-MAD or PET-OMat) where that lies near the starting structure, and from the starting structure too where the guess goes far. A few collinear magnetic orders are tried wherever a moment survives, and the relaxation keeps the starting symmetry unless such an order lowers it. All this is at 0 K, for perfectly ordered crystals, without zero-point energy, spin–orbit coupling, a Hubbard U or long-range dispersion forces."}, "structure": {"cell": {"a": 3.965, "b": 15.974, "c": 10.337}, "sites": [["Rb", "4c", 0, 0.2518, 0.25], ["Cu", "4c", 0, 0.53, 0.25], ["Zr", "4a", 0, 0, 0], ["Se", "4c", 0, 0.9372, 0.25], ["Se", "8f", 0, 0.3861, 0.5529]], "relaxed_in": "revPBE", "starting_structure": "a calculated one from the Alexandria database", "before_relaxation": {"space_group": "Cmcm", "cell": {"a": 3.933, "b": 15.591, "c": 10.269}, "sites": [["Rb", "4c", 0, 0.2526, 0.25], ["Cu", "4c", 0, 0.5312, 0.25], ["Zr", "4a", 0, 0, 0], ["Se", "4c", 0, 0.9361, 0.25], ["Se", "8f", 0, 0.3829, 0.5531]]}}, "values": {"volume_Å3_per_atom": 27.28, "density_g_per_cm3": 4.84, "formation_energy_eV_per_atom": -1.091, "band_gap_eV": 0.33, "least_direct_gap_eV": 0.33, "magnetic_order": "none"}, "notes_on_the_results": {"notes": ["Relaxed RbCuZrSe₃: space group Cmcm, 12 atoms in the primitive cell, 27.28 Å³ per atom, 4.84 g/cm³", "Neighbours: Rb has 8 Se (2 at 3.56, 4 at 3.60 and 2 at 3.80 Å). Cu has 4 Se (2 at 2.44 and 2 at 2.48 Å) and 4 Zr at 3.29 Å [CuSe₄ tetrahedron, angles 106 to 113°]. Zr has 6 Se (4 at 2.75 and 2 at 2.77 Å) and 4 Cu at 3.29 Å [ZrSe₆ octahedron, angles 87 to 93°]. Se1 has 2 Cu at 2.48 Å (106° apart), 2 Zr at 2.77 Å and 2 Rb at 3.56 Å. Se2 has 1 Cu at 2.44 Å, 2 Zr at 2.75 Å and 3 Rb (2 at 3.60 and 1 at 3.80 Å). The shortest Rb–Rb distance is 3.96 Å, Cu–Cu 3.96 Å and Zr–Zr 3.96 Å.", "Formation energy: −1.091 eV per atom, from bcc Rb (space group Im-3m), fcc Cu (space group Fm-3m), hcp Zr (space group P6_3/mmc) and trigonal Se (space group P3_121).", "Magnetism: no moments survive from a start with parallel spins.", "Band gap (revPBE): 0.33 eV, direct, at Γ."]}, "run_times": {"this_calculation": ["The learned potential PET-MAD, first guess at the structure, which DFT may not use (12 atoms): 10 s on 4 vCPUs (Intel Xeon).", "revPBE single point, 5 runs (12 atoms): from 8 s (40 k-points, light settings) to 14 s (160 k-points) on 4 vCPUs, summing to 60 s.", "revPBE relaxation (12 atoms, 81 k-points, 6 steps): 30 s on 4 vCPUs (Intel Xeon).", "revPBE single point with band energies (12 atoms, 80 k-points, bands at 99 k-points): 8 s on 16 vCPUs (AMD EPYC).", "revPBE single point with band energies (12 atoms, 80 k-points, bands at 4 k-points): 13 s on 4 vCPUs (Intel Xeon).", "Together these used 9.7 vCPU-minutes."]}}